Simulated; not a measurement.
{"material": "amorphous C₅₀Si₃₃N₁₇ at 2.460 g/cm³", "nominal_atomic_percent": {"C": 50.0, "N": 17.0, "Si": 33.0}, "how_its_cells_were_made": "Learned potentials (NEPs) cooled 6 melts of about 100 atoms (starting temperature 3700 to 4200 K) at 8.2 to 33 K/ps, at the stated density. Of several coolings of each, the amorphous one of lowest energy was annealed by the learned potential PET-MAD. The amorphous ones were 6 from NEP89. VASP, in r²SCAN+rVV10 without spin, then relaxed each glass's atoms at 0 K. Springs hindered gas molecules from forming while it was hot. The density is an input. So fast a quench leaves far more dangling bonds than a real film has, and the composition may really crystallise or unmix.", "cell": "Number 5 of 6. One cell's values scatter about the glass's.", "atoms_in_the_cell": {"C": 48, "N": 16, "Si": 32}, "structure": {"method": "A learned potential's quench, last relaxed in r²SCAN+rVV10 by our DFT code.", "cubic_cell_side_angstrom": 10.468, "positions_angstrom": {"C": [[4.99, 5.44, 0.73], [4.74, 4.06, 6.49], [8.8, 1.91, 3.31], [4.04, 6.07, 4.87], [2.37, 4.45, 3.02], [0.8, 3.21, 6.37], [7.19, 1.81, 5.35], [1.2, 6.63, 2.23], [5.88, 3.28, 6.58], [3.11, 6.43, 7.67], [4.23, 6.67, 8.14], [3.31, 2.06, 0.08], [3.78, 5.64, 0.63], [7.54, 10.17, 6.1], [8.22, 1.33, 4.45], [7.87, 8.9, 9.8], [7.03, 3.11, 5.73], [8.95, 7.52, 4.6], [10.38, 7.44, 5.26], [2.87, 8.17, 3.86], [2.22, 5.86, 3.13], [8.52, 10.43, 5.01], [0.02, 9.76, 3.31], [10.18, 4.52, 2.15], [8.59, 2.01, 8.52], [6.63, 1.08, 0.24], [4.2, 4.69, 5.23], [1.71, 8.65, 6.67], [5.56, 2.24, 7.57], [4.15, 0.51, 3.62], [1.19, 1.74, 2.08], [4.39, 2.05, 9.71], [10.4, 4.11, 5.79], [10.3, 5.88, 2.31], [8.84, 0.74, 8.43], [5.44, 1.0, 10.04], [5.76, 0.91, 7.34], [1.83, 5.89, 7.35], [8.27, 3.25, 8.98], [3.88, 1.7, 3.85], [1.19, 1.2, 9.65], [3.08, 6.64, 3.94], [3.85, 3.66, 7.62], [6.63, 0.71, 6.17], [4.51, 2.72, 8.43], [6.51, 8.79, 8.89], [1.5, 0.79, 8.23], [0.49, 8.56, 5.85]], "N": [[6.4, 7.14, 6.55], [7.0, 5.87, 9.34], [9.74, 6.16, 9.22], [8.82, 8.13, 7.5], [3.47, 9.36, 9.25], [8.44, 5.48, 6.8], [5.69, 8.27, 3.91], [7.63, 9.32, 2.3], [7.28, 6.65, 1.96], [0.3, 9.02, 9.34], [8.14, 4.85, 3.9], [2.33, 9.59, 1.43], [4.87, 8.68, 1.53], [7.5, 3.99, 1.21], [9.37, 0.41, 0.81], [1.26, 4.03, 9.03]], "Si": [[1.23, 3.53, 1.92], [8.47, 4.3, 5.5], [4.31, 9.14, 3.16], [3.43, 8.65, 0.43], [8.11, 7.15, 6.3], [10.11, 0.9, 2.35], [1.64, 2.92, 10.24], [0.9, 1.38, 6.66], [1.81, 9.45, 8.37], [1.44, 8.63, 2.71], [6.38, 8.1, 2.31], [7.82, 10.09, 0.73], [2.07, 4.03, 7.51], [7.89, 9.57, 7.84], [9.37, 7.93, 9.12], [3.52, 3.52, 4.02], [0.94, 5.72, 9.15], [10.43, 10.23, 5.18], [7.43, 2.75, 0.07], [8.74, 9.18, 3.65], [10.15, 0.19, 9.75], [0.61, 5.89, 5.96], [2.22, 6.58, 0.5], [8.41, 5.16, 8.55], [8.65, 6.33, 3.14], [6.03, 7.06, 8.32], [3.15, 8.62, 5.68], [8.56, 3.69, 2.67], [6.79, 5.55, 0.67], [5.13, 10.06, 8.86], [5.2, 7.49, 5.39], [2.19, 0.8, 0.92]]}}, "density": {"method": "It's an input.", "g_per_cm3": 2.46}, "pressure": {"method": "The static pressure at that density, in r²SCAN+rVV10 by our DFT code.", "known_error": "It was within 1.5 GPa of VASP's in 19 films. It depends on the quench, and isn't a prediction of a deposited film's stress.", "gpa": -5.5}, "thermal_conductivity": {"method": "Calculated by the harmonic theory of Allen and Feldman, in r²SCAN+rVV10 without spin, by our plane-wave PAW DFT code. That relaxed the cell's atoms again at its volume, to 0.003 eV/Å, and found its force constants by perturbation theory, at 500 eV and the k-point (¼, ¼, ¼). They were interpolated to 4×4×4 wavevectors, with the long-ranged forces of the Born charges. A mode's diffusivity sums its couplings to the others by the heat flux, and we gave that sum's delta function a Gaussian's standard deviation of 1.9 meV, which is four spacings of the lower half of the modes. The modes have Bose–Einstein statistics, and the structure is frozen at every temperature. Anharmonicity, the long free paths of sound waves, any electrons' heat and a film's interfaces are left out.", "known_error": "It failed its check, and can read far too low. For 17 films of silicon nitride, silicon and carbon at room temperature, it gave a median 0.7 of the measured value, and 0.4 to 1.0 for eight in ten. It told them apart no better than one constant does. Hydrogenated silicon came out at a third of the measured value, and a bulk diamond-like carbon at under a tenth. Three carbon films read 0.8 to 1.5 at room temperature, and 0.4 to 0.9 at 100 K.", "cautions": ["Some of these results are doubtful; see the notes after them."], "at_300_k_w_per_m_k": 1.16, "along_x_y_and_z_at_300_k_w_per_m_k": [1.16, 1.33, 1.01], "by_temperature_w_per_m_k": {"100 K": 0.449, "150 K": 0.719, "200 K": 0.92, "250 K": 1.06, "300 K": 1.16, "400 K": 1.29, "500 K": 1.36, "600 K": 1.41}, "notes_on_the_results": {"cautions": ["In this cell, halving or doubling the Gaussian changes the value at 100 K by 17%."]}}, "dielectric_response": {"method": "Perturbation theory in r²SCAN+rVV10 by our DFT code, on a shifted 2×2×2 mesh, with the ions' part from the harmonic modes at Γ. One soft mode can dominate that part in a cell.", "known_error": "These weren't checked against measurements, and defect levels in a quenched cell's gap can inflate them. In 16 cells the electronic constant was a median 7% above that of a method in VASP, and the static one 11%.", "electronic_dielectric_constant": 7.83, "static_dielectric_constant": 11.7, "mean_born_charges_e": {"C": -0.96, "N": -2.93, "Si": 2.9}}, "run_times": ["r²SCAN+rVV10 relaxation, perturbation theory with a field and Allen–Feldman sums in our DFT code (96 atoms): 515 s on 16 vCPUs (AMD EPYC)."]}